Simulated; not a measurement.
{"formula": "NaLi3ZnTeO6", "space_group": "C2", "property": "electric field gradients and quadrupole couplings", "method": {"name": "r²SCAN", "program": "dft", "known_error": "In our tests on 74 crystals, 83 quadrupole couplings of various elements lay typically 10% from the measured ones, and within 25% four times in five, though small ones can be far off."}, "notes": ["The gradients are for atoms at rest. Vzz is the tensor's principal value of largest size. A coupling is the size of eQVzz/h, for the isotope's tabulated quadrupole moment Q (Stone, IAEA, INDC(NDS)-0833, 2021). A site's number counts its element's sites in the structure's order.", "Spin–orbit coupling is left out, which can move the gradients at and beside Te. In our tests it moved some heavy elements' by next to nothing, and Bi's in Bi₂Se₃ by over half.", "The remaining notes are on the crystal's structure and ground state.", "The gap in r²SCAN is typically 20 to 30% too narrow, by our tests."], "caution": "Some of these results are doubtful; see the notes after them.", "structure": {"cell": {"a": 5.232, "b": 9.129, "c": 5.312, "beta": 109.96}, "sites": [["Na", "2a", 0, 0, 0], ["Li", "2a", 0, 0.3331, 0], ["Li", "2a", 0, 0.6809, 0], ["Li", "2b", 0, 0.8485, 0.5], ["Zn", "2b", 0, 0.5194, 0.5], ["Te", "2b", 0, 0.1861, 0.5], ["O", "4c", 0.2193, 0.3359, 0.731], ["O", "4c", 0.231, 0.1879, 0.2826], ["O", "4c", 0.2397, 0.037, 0.7182]], "relaxed_in": "r²SCAN", "starting_structure": "a calculated one from the Open Quantum Materials Database"}, "values": {"sites": {"Na": {"Vzz_1e21_V_per_m2": 0.36, "asymmetry": 0.85, "Vzz_axis": "at 48° to its shortest bond (to O)", "isotope": "23Na", "quadrupole_coupling_size_MHz": 0.893, "highest_NQR_line_MHz": 0.497}, "Li1": {"Vzz_1e21_V_per_m2": -0.096, "asymmetry": 0.62, "isotope": "7Li", "quadrupole_coupling_size_MHz": 0.093, "highest_NQR_line_MHz": 0.049}, "Li2": {"Vzz_1e21_V_per_m2": 0.163, "asymmetry": 0.44, "isotope": "7Li", "quadrupole_coupling_size_MHz": 0.157, "highest_NQR_line_MHz": 0.081}, "Li3": {"Vzz_1e21_V_per_m2": 0.07, "asymmetry": 0.12, "isotope": "7Li", "quadrupole_coupling_size_MHz": 0.068, "highest_NQR_line_MHz": 0.034}, "Zn": {"Vzz_1e21_V_per_m2": 3.1, "asymmetry": 0.88, "isotope": "67Zn", "quadrupole_coupling_size_MHz": 9.14, "highest_NQR_line_MHz": 2.46}, "Te": {"Vzz_1e21_V_per_m2": -1.13, "asymmetry": 0.05}, "O1": {"Vzz_1e21_V_per_m2": 9.13, "asymmetry": 0.42, "isotope": "17O", "quadrupole_coupling_size_MHz": 5.65, "highest_NQR_line_MHz": 1.64}, "O2": {"Vzz_1e21_V_per_m2": 10.4, "asymmetry": 0.37, "isotope": "17O", "quadrupole_coupling_size_MHz": 6.46, "highest_NQR_line_MHz": 1.89}, "O3": {"Vzz_1e21_V_per_m2": 10.2, "asymmetry": 0.28, "isotope": "17O", "quadrupole_coupling_size_MHz": 6.29, "highest_NQR_line_MHz": 1.86}}}, "ground_state": {"method": "r²SCAN", "program": "dft", "energy_above_hull_meV_per_atom": 6, "magnetic_order": "none"}, "notes_on_the_results": {"notes": ["Where the asymmetry is near 1, Vzz's sign and axis say little."]}, "run_times": {"this_property": ["r²SCAN single point with electric field gradients (12 atoms, 288 k-points): 16 s on 4 vCPUs (Intel Xeon)."]}}